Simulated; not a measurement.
{"formula": "BaTiO3", "space_group": "C222_1", "property": "point defect", "of": {"defect": "Al on Ti's site", "site": ["Ti", "4a", 0.0271, 0, 0]}, "method": {"name": "r²SCAN supercell at one k-point, searched from several starting structures in PBEsol, relaxed in VASP, given its energies by single points in our DFT code, corrected for its size, and set against HSE06's band edges", "program": "VASP 6.6.1 for the supercells' structures, with our DFT code for their energies, our DFT code for the band edges and the permittivity, and pydefect 0.10.1 for the correction", "known_error": "Twenty-four acceptors' levels were 0.26 eV from measured ones on average, and mostly too deep; formation energies were 0.5 eV off for Schottky and Frenkel pairs, nearly all in halides, and a like calculation of neutral oxygen vacancies was 0.8 eV off. All those tests but the oxygen vacancies' had VASP's energies for the supercells, and not our DFT code's. The cells weren't relaxed again in our DFT code, which would usually change the energies only slightly."}, "notes": ["This Al has no valence electron left to give once the defect's charge is −1, so at +1 the further holes are on the host's atoms. Only the nearest neighbours are listed, so longer bonds may be left out. In such a compound of Ti, HSE06's gap may be too wide as well as too narrow, and the levels' depths err with it. The edges' error also passes into the formation energies of charged states, and of those with a shallow or localised carrier.", "The remaining notes are on the crystal's structure and ground state.", "The crystal lies 6 meV per atom above another structure of this formula, a measured one (COD 9016624) in space group R3m.", "A real form can lie above another if it is made at high pressure or temperature. DFT can also misrank two forms, as r²SCAN puts rutile above anatase, and hcp Co above bcc.", "The gap in r²SCAN is typically 20 to 30% too narrow, by our tests."], "structure": {"cell": {"a": 5.764, "b": 9.914, "c": 13.987}, "sites": [["Ba", "4b", 0, 0.0009, 0.25], ["Ba", "8c", 0.0146, 0.3343, 0.0966], ["Ti", "4a", 0.0271, 0, 0], ["Ti", "8c", 0.0237, 0.3314, 0.8461], ["O", "4b", 0, 0.5208, 0.25], ["O", "8c", 0.0004, 0.1644, 0.9196], ["O", "8c", 0.2244, 0.2557, 0.7532], ["O", "8c", 0.2473, 0.0822, 0.0806], ["O", "8c", 0.2489, 0.0844, 0.4191]], "relaxed_in": "r²SCAN", "starting_structure": "a calculated one from the Materials Project"}, "values": {"host_band_gap_eV": 3.6, "stable_charges": [1, -1], "transition_levels": [{"charges": "+1/-1", "above_valence_band_eV": null, "below_conduction_band_eV": null}], "formation_energy_with_fermi_level_at_valence_band_top_eV": {"+1": null, "-1": 2.04}, "formation_energy_with_fermi_level_in_mid_gap_eV": 0.24, "growth_for_these_energies": {"favours_the_defect": "most", "chemical_potentials_from_elements_at_0_K_eV": {"Al": -6.99, "Ti": -8.81}, "in_equilibrium_with": ["O₂ gas at 1000 K and 1 bar", "solid Ba₄Ti₃O₁₀ from the Materials Project", "solid BaAl₂O₄ from the Materials Project"]}}, "ground_state": {"method": "r²SCAN", "program": "our DFT code", "energy_above_hull_meV_per_atom": 6, "magnetic_order": "none"}, "notes_on_the_results": {"notes": ["Charges from +1 to −1 were calculated, in a supercell of 90 atoms whose images lie 9.9 Å apart. There, at one mean-value k-point, away from Γ, VASP relaxed ten defect structures with PBEsol, and then, with r²SCAN, the best at each charge that the defect held. A relaxation stops, often at its first step in the second functional, once it is predicted to gain under 4 meV more in the first or 8 meV in the second, and that gain is counted. One that runs out of steps may have up to 50 meV left. The size correction (after Kumagai and Oba) uses a static permittivity taken as 29 to over 200 by axis. In our DFT code's perturbation theory with r²SCAN a polar vibration is too near zero in frequency to fix the permittivity, and that vibration is taken as real and very soft. Of two sites it is on the one that is lowest at a charge of −1, by 0.13 eV in PBEsol. Its other charges were started only there, and on another site its levels may differ.", "Aligned by the mean electrostatic potential, HSE06's valence-band top lies 0.72 eV below r²SCAN's, and its conduction-band bottom 0.42 eV above r²SCAN's, whose gap is 2.47 eV with the supercell's settings. Unless it is said below, a deep level stays put while those edges move, so its depth changes by that edge's shift.", "The formation energies and levels are from single points in our DFT code with r²SCAN, at the same k-point, on the structures that VASP relaxed: the perfect cell's and the defect's at charges of +1 and −1, and also as the trapped hole distorts it. The elements' energies are our DFT code's too, as the chemical potentials are. The structures, the spins, the orbitals that decide which states count and the relaxation that follows a capture are VASP's. So are r²SCAN's own gap and band edges above.", "At a charge of −1, it has 6 O at 1.96 to 1.99 Å, where Ti had 6 O at 1.88 to 2.12 Å. At a charge of +1, it has 6 O at 1.82 to 1.99 Å, where Ti had 6 O at 1.88 to 2.12 Å, and lies 0.4 Å off the site, and two O have formed a bond of 1.56 Å.", "The following capture's numbers are only for information, and aren't settled, since one of its two states is never stable. At a charge of 0 the defect can capture an electron from the conduction-band bottom, which frees 3.15 eV. The atoms then move, by 2.4 amu^½ Å in mass-weighted distance, and give 1.00 eV to phonons, so the emission peaks at 2.15 eV. Of that relaxation, 0.30 eV is the correction for the cell's size, mostly for the ions' polarisation beyond it. The motion and its forces are only those within the cell. By the forces that set off that motion, the phonons' mean energy is 57 meV, and so the Huang–Rhys factor is 18. That makes the band 0.56 eV wide at half its height in the cold, and 0.63 eV at 300 K. The two states' parabolas cross 1.2 eV up, which is the classical barrier to capture without light. Any error in HSE06's gap passes into these energies. This capture is at the level (0/−1), 0.45 eV above the valence-band top and 3.15 eV below the conduction-band bottom. That isn't among the levels above, since the state at a charge of 0 misses being stable by 0.17 eV where it comes nearest. In that state the hole traps itself. 65% of its orbital is on one O, with 17% in all on two more O nearby. The first O's bond to Ti, of 1.91 Å, lengthens by 0.28 Å, its bond to Al, of 1.99 Å, shortens by 0.01 Å, and its 4 bonds to Ba, of 2.87 to 2.99 Å, change by between −0.01 and +0.04 Å.", "With the Fermi level at the valence-band top, the formation energy is 1.59 eV at a charge of 0. By these runs that charge is never stable.", "O₂ is taken as no richer than at 1000 K and 1 bar, and all else is at 0 K. With the Fermi level less than 1.56 eV below the conduction-band bottom its energy is below zero, so it would form until it had pushed the Fermi level back.", "With two or more holes, this defect may have a lower structure than the search found, since two O atoms can then bond, and not every pair was tried. So the values that this is likeliest to change aren't given, and the others are for the structures that were found."]}, "run_times": {"this_property": ["Our DFT code, r²SCAN single point (30 atoms, 24 k-points): 22 s on 4 vCPUs (AMD EPYC).", "Our DFT code, HSE06 single point (30 atoms, 32 k-points): 3.1 min on 16 vCPUs (AMD EPYC).", "Our DFT code, r²SCAN single point with band energies (30 atoms, 75 k-points, bands at 4 k-points): 14 s on 16 vCPUs (AMD EPYC).", "Our DFT code, r²SCAN DFPT Γ-point phonons, permittivity and Born charges with their ground state (30 atoms, 48 k-points, further k-points of its own for the field's response): 2.5 min on 16 vCPUs (AMD EPYC).", "Our DFT code, r²SCAN DFPT Γ-point phonons with their ground state (30 atoms, 192 k-points): 8.7 min on 16 vCPUs (AMD EPYC).", "pydefect, finite-size charge corrections, 18 runs: 2 to 7 s each on 4 vCPUs, summing to 61 s.", "Our DFT code, r²SCAN single point, 4 runs (90 atoms, 1 k-point): from 42 s to 46 s (charged cell) on 4 vCPUs (Intel Xeon), summing to 2.9 min.", "Our DFT code, r²SCAN single point with band energies (30 atoms, 75 k-points, bands at 13 k-points): 40 s on 4 vCPUs (Intel Xeon).", "Its runs, timed or not, include those on the perfect crystal, and any on an element, but not those behind its hull of competing phases."]}}